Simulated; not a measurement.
{"formula": "Bi2Sn3Te6", "space_group": "R-3m", "property": "surface energy and band edges", "of": {"face": "(0 0 0 1)", "termination": "Te, with Bi at 1.68 Å beneath it as cut"}, "method": {"name": "r²SCAN+rVV10 on a slab, with HSE06 for the band edges that are marked so", "program": "dft", "known_error": "In our tests on ten faces, ionisation energies were on average 0.4 eV off in HSE06 and 0.8 in r²SCAN, and up to 1.1 and 1.7 too low (MgO), and seven faces' affinities 0.3 and 0.4 eV off on average, and up to 0.9 and 1.2; the surface energy is untested."}, "notes": ["Layers, chains or molecules can stay where the learned potential left them, with forces under the limit, so the outer atoms' moves are unsure.", "The cut breaks no bond between nearest neighbours.", "The slab is bare and stoichiometric. A learned potential (PET-OMat) chose its cut and starting positions, from which r²SCAN+rVV10 relaxed it, with its middle held. A reconstruction may have been missed.", "The remaining notes are on the crystal's structure and ground state.", "Without spin–orbit coupling, the gap in r²SCAN+rVV10 of a compound of Pb, Bi or Po can be far wider than the real one, as it is in PbTe and Bi₂Te₃.", "With spin–orbit coupling a gap in r²SCAN+rVV10 is usually too narrow, so it needn't be nearer the real one than the gap without."], "caution": "Some of these results are doubtful; see the notes after them.", "structure": {"cell": {"a": 4.439, "c": 64.201}, "sites": [["Bi", "6c", 0, 0, 0.4512], ["Sn", "3a", 0, 0, 0], ["Sn", "6c", 0, 0, 0.2756], ["Te", "6c", 0, 0, 0.0861], ["Te", "6c", 0, 0, 0.1893], ["Te", "6c", 0, 0, 0.3621]], "relaxed_in": "r²SCAN+rVV10", "starting_structure": "a calculated one, made by putting other elements into a structure from the Materials Project or the Crystallography Open Database and relaxing it with the learned potential PET-OMat", "slab": {"atoms": 22, "thickness_A": 42.8, "surface_cell": {"a": 4.44, "b": 4.44, "gamma": 120.0}}}, "values": {"surface_energy_J_per_m2": 0.15, "cleavage_energy_meV_per_A2": 19.3, "ionisation_energy_eV": 4.67, "electron_affinity_eV": 4.22, "ionisation_energy_hse06_eV": 4.73, "electron_affinity_hse06_eV": 4.18, "gap_at_face_eV": 0.46, "tensile_surface_stress_averaged_over_directions_N_per_m": 0.1, "outer_atoms_move_out_from_slab_middle_A": {"Te": -0.01}}, "ground_state": {"method": "r²SCAN+rVV10", "program": "dft", "energy_above_hull_meV_per_atom": 3, "magnetic_order": "none"}, "notes_on_the_results": {"notes": ["The final run, on a finer mesh than the relaxation's, leaves forces of up to 0.11 eV/Å, so the moves are rough.", "The values leave out spin–orbit coupling, which takes the crystal's gap from 0.46 to 0.00 eV, and can move both band edges. If it inverts the bands, the real face may have states that cross the gap.", "The remaining notes are on the crystal's structure and ground state.", "Spin–orbit coupling takes the ground state's density of states at the Fermi level from 0.00 to 0.04 per eV per atom."]}, "run_times": {"this_property": ["The learned potential PET-OMat, first guess at the structure, which DFT may not use (11 atoms): 8 s on 4 vCPUs (Intel Xeon).", "The learned potential PET-OMat, screening and relaxations of candidate slabs (at most 128 atoms, 15 faces): 3.5 min on 16 vCPUs (Intel Xeon).", "r²SCAN+rVV10 relaxation in a fixed cell (11 atoms, 25 k-points, cell with vacuum, 4 steps): 13 s on 4 vCPUs (Intel Xeon 6975P-C).", "r²SCAN+rVV10 single point, 2 runs (11 atoms): 7 s (49 k-points, cell with vacuum) and 14 s (98 k-points) on 4 vCPUs (Intel Xeon 6975P-C).", "r²SCAN+rVV10 relaxation in a fixed cell (22 atoms, 25 k-points, cell with vacuum, 4 steps): 16 s on 16 vCPUs (Intel Xeon).", "r²SCAN+rVV10 single point (22 atoms, 49 k-points, cell with vacuum): 5 s on 16 vCPUs (AMD EPYC).", "r²SCAN+rVV10 single point (11 atoms, 16 k-points, cell with vacuum): 11 s on 4 vCPUs (Intel Xeon).", "r²SCAN+rVV10 single point with band energies (22 atoms, 49 k-points, bands at 16 k-points, cell with vacuum): 30 s on 16 vCPUs (Intel Xeon).", "r²SCAN+rVV10 single point with band energies, 2 runs (11 atoms, bands at 1 k-point): 12 s (49 k-points) and 16 s (64 k-points) on 4 vCPUs (Intel Xeon).", "HSE06 single point with band energies (11 atoms, 49 k-points, bands at 5 k-points): 52 s on 16 vCPUs (AMD EPYC).", "HSE06 single point (11 atoms, 16 k-points, cell with vacuum): 31 s on 16 vCPUs (Intel Xeon).", "Together these used 97 vCPU-minutes."]}}